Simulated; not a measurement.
{"formula": "Ta10Ge6C", "space_group": "P-31m", "property": "relaxed structure and formation energy", "method": {"name": "r²SCAN", "program": "dft", "known_error": "On alloys and other crystals with few anions or none in our tests, it missed measured formation enthalpies by 0.05 eV per atom and volumes by 1.5% on average. Its competing phases and elements may have used any of our builds. Put on one zero, their energies agreed within 0.13 meV per atom in nine of ten, but about one magnetic run in fifty ended in another state."}, "notes": ["A learned potential took the relaxation's first steps, and DFT finished it. No distortion of lower symmetry was looked for, except any that an order of spins or orbitals brings, so the crystal may be unstable against one.", "The values with spin–orbit coupling rest on a further run, with no atom moved. All the others leave it out.", "The hull is built from a list of measured and predicted phases of these elements, in the same method. Most of those were relaxed by a learned potential and then loosely by DFT, which in a few left the potential's cell as it was.", "In our tests the cohesive energies of 22 transition metals missed by 0.4 eV per atom on average, and a compound carries its elements' errors in proportion.", "The states at the Fermi level are averaged over about 0.1 eV.", "A label such as Ta1 counts that element's sites, in the structure's order.", "The formation energy is relative to bcc Ta, diamond Ge and graphite.", "Our list of phases has no other structure of this formula, so none was compared."], "structure": {"cell": {"a": 7.633, "c": 5.281}, "sites": [["Ta", "2c", "1/3", "2/3", 0], ["Ta", "2d", "1/3", "2/3", 0.5], ["Ta", "6k", 0.2384, 0, 0.2459], ["Ge", "6k", 0.399, 0, 0.7445], ["C", "1a", 0, 0, 0]], "relaxed_in": "r²SCAN", "before_relaxation": {"source": "a guess, made by putting other elements into another crystal's structure, and relaxing or resizing it with learned potentials", "space_group": "P-31m", "cell": {"a": 7.621, "c": 5.309}, "sites": [["Ta", "2c", "1/3", "2/3", 0], ["Ta", "2d", "1/3", "2/3", 0.5], ["Ta", "6k", 0.2368, 0, 0.2482], ["Ge", "6k", 0.4, 0, 0.7456], ["C", "1a", 0, 0, 0]]}}, "values": {"formation_energy_eV_per_atom": -0.458, "energy_above_hull_meV_per_atom": 0, "cohesive_energy_eV_per_atom": 6.96, "band_gap_eV": 0.0, "states_at_fermi_level_per_eV_per_atom": 0.48, "unenhanced_sommerfeld_coefficient_mJ_per_K2_per_mol_of_atoms": 1.14, "density_g_per_cm3": 14.07, "volume_Å3_per_atom": 15.68, "magnetic_order": "none", "formation_energy_with_spin_orbit_eV_per_atom": -0.464, "band_gap_with_spin_orbit_eV": 0.0, "states_at_fermi_level_with_spin_orbit_per_eV_per_atom": 0.47, "dimensions_of_bonding": 3, "is_polar": false, "nearest_neighbours_Å": {"Ta–C": 2.24, "Ta–Ta": 2.64, "Ta–Ge": 2.65}, "neighbours": {"Ta1": "8 Ta (2 at 2.64 and 6 at 3.24 Å) and 6 Ge at 2.70 Å", "Ta2": "8 Ta (2 at 2.64 and 6 at 3.26 Å) and 6 Ge at 2.67 Å", "Ta3": "1 C at 2.24 Å, 5 Ge at 2.65 to 2.92 Å and 10 Ta at 3.15 to 3.26 Å", "Ge": "9 Ta at 2.65 to 2.92 Å and 2 Ge at 3.01 and 3.11 Å", "C": "6 Ta at 2.24 Å [CTa₆ octahedron]"}, "lowest_mixture_of_other_formulas": [{"formula": "Ta5Ge3", "space_group": "I4/mcm", "share_of_atoms": 0.659, "formation_energy_eV_per_atom": -0.418, "structure_is_from": "our own calculations"}, {"formula": "Ta3GeC", "space_group": "Cmcm", "share_of_atoms": 0.294, "formation_energy_eV_per_atom": -0.569, "structure_is_by_analogy": true}, {"formula": "Ge", "share_of_atoms": 0.047}], "energy_above_that_mixture_meV_per_atom": -15}, "notes_on_the_results": {"notes": ["The relaxed crystal is itself among the listed phases, one built by analogy with a form of Nb₁₀Ge₆C.", "No lower state came from starting with parallel spins."]}, "run_times": {"relaxation_and_ground_state": ["The learned potential PET-MAD, first guess at the structure, which DFT may not use (17 atoms): 10 s on 4 vCPUs (Intel Xeon).", "r²SCAN single point, 2 runs (17 atoms): 15 s (175 k-points, light settings) and 21 s (45 k-points, spin-polarised) on 4 vCPUs (AMD EPYC).", "r²SCAN single point, 3 runs (17 atoms): from 9 s (175 k-points, spin-polarised, light settings) to 12 s (490 k-points) on 16 vCPUs (AMD EPYC), summing to 31 s.", "r²SCAN relaxation (17 atoms, 175 k-points, 6 steps): 13 s on 16 vCPUs (AMD EPYC).", "r²SCAN single point with band energies (17 atoms, 200 k-points, bands at 120 k-points): 18 s on 16 vCPUs (AMD EPYC).", "r²SCAN single point with density of states (17 atoms, 96 k-points, 768-point k-mesh for the density of states): 13 s on 16 vCPUs (AMD EPYC).", "r²SCAN+SOC single point with density of states (17 atoms, 96 k-points, 768-point k-mesh for the density of states): 35 s on 16 vCPUs (AMD EPYC).", "Together these used 32 vCPU-minutes."]}}